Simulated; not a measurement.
{"formula": "AlBO3", "space_group": "Pnma", "property": "orbital make-up of the electronic states", "method": {"name": "r²SCAN, with Löwdin's projections of the states", "program": "our DFT code", "known_error": "In our tests on 61 crystals, our DFT code and VASP agreed within 0.05 eV on a centre and 1 point on a share nine times in ten, but another choice of orbitals often changes a share by 10 to 60% of itself, and typically moves a centre by 0.1 eV, or by 0.3 for an early metal's d and 0.7 for a metal's p."}, "notes": ["Our DFT code projects the states on free atoms' orbitals, made orthogonal by Löwdin's method, and our own script averages over energy, so counts and shares are approximate.", "A shell's centre is the mean energy of the middle 80% of its filled states, over all its element's atoms, and its marks are the means around their 10% and 90% points. Its count includes its share of the bonds, so a formally empty shell has one too.", "What a shell has below the lowest energy that is counted, as in the 2s bands of N, O and F, is left out, so its count can be short.", "Energies are from the valence-band top, and states are counted down to −12 eV. A shell may have gaps between its marks, so its centre is a mean and needn't be a level. Weight in a distant band can pull a mark far out, and the centre too.", "The shares of the highest filled and the lowest empty state are means over any states that are degenerate with them. Those within 0.3 eV can differ, since a flatter band nearby can outweigh that state.", "The rest of the states lies in shells that aren't named, such as most elements' outer s, or in no orbital, as between the atoms.", "The remaining notes are on the crystal's structure and ground state.", "The gap in r²SCAN is typically 20 to 30% too narrow, by our tests."], "caution": "The crystal's structure or ground state is in some doubt; see the notes after the results.", "structure": {"cell": {"a": 5.346, "b": 7.161, "c": 4.266}, "sites": [["Al", "4a", 0, 0, 0], ["B", "4c", 0.1298, 0.25, 0.4984], ["O", "4c", 0.0342, 0.25, 0.2006], ["O", "8d", 0.1885, 0.0868, 0.6552]], "relaxed_in": "r²SCAN", "starting_structure": "a calculated one from the Alexandria database"}, "values": {"filled_shells": {"Al 3p": {"electrons_per_atom": 0.7, "centre_eV": -4.73, "lower_mark_eV": -7.1, "upper_mark_eV": -2.4}, "B 2p": {"electrons_per_atom": 1.0, "centre_eV": -5.32, "lower_mark_eV": -7.3, "upper_mark_eV": -2.7}, "O 2p": {"electrons_per_atom": 5.0, "centre_eV": -3.46, "lower_mark_eV": -6.9, "upper_mark_eV": -0.6}}, "shares_within_0.3_eV_of_the_valence_band_top_percent": {"O 2p": 98, "the rest": 1}, "shares_within_0.3_eV_of_the_conduction_band_bottom_percent": {"B 2p": 65, "O 2p": 10, "Al 3p": 2, "the rest": 23}, "shares_of_the_highest_filled_state_percent": {"O 2p": 97, "Al 3p": 1, "B 2p": 1, "the rest": 1}, "shares_of_the_lowest_empty_state_percent": {"B 2p": 68, "O 2p": 9, "Al 3p": 2, "the rest": 21}}, "ground_state": {"method": "r²SCAN", "program": "our DFT code", "energy_above_hull_meV_per_atom": 49, "magnetic_order": "none"}, "notes_on_the_results": {"notes": ["The remaining notes are on the crystal's structure and ground state.", "Another structure of this formula, a measured one (COD 9011183) in space group R-3c, lies 48 meV per atom below the crystal."]}, "run_times": {"this_property": ["Our DFT code, r²SCAN single point with density of states (20 atoms, 120 k-points, 1,144-point k-mesh for the density of states): 12 s on 16 vCPUs (AMD EPYC)."]}}